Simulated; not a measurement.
{"formula": "Cs4ScPu3S8", "space_group": "R-3m", "property": "effective masses", "method": {"name": "r²SCAN+rVV10 without spin–orbit coupling or phonons, as the bare bands' conductivity masses, averaged over each edge's carriers at 300 K", "program": "The DFT code and BoltzTraP2 26.3.1"}, "notes": ["A carrier's mass is the harmonic mean over directions.", "The distance to the next band is the least at one k-point, among the states within 0.1 eV of the edge.", "A density-of-states mass is that of one band with both spins which would hold as many carriers.", "Spin–orbit coupling splits a degenerate valence top, and can make the holes' density-of-states mass lighter.", "The moments are held in their order, which a real crystal may have lost at 300 K. Another order, even of nearly the same energy, can halve or double a heavy mass.", "Values are capped at 50 mₑ. A heavier mass is only rough, and the interpolation's noise can make it far too light.", "The calculated cell is nearly 4 copies of a smaller one. That folds the bands, so the next band can be the same one, brought from another wavevector.", "In reality an actinide's 5f bands are much changed by spin–orbit coupling and by correlation, which are left out, so the figures for any edge that is made of them are only a rough guide.", "The remaining notes are on the crystal's structure and ground state.", "A partly filled 5f shell has several states in r²SCAN, and a calculation can end in one that is up to 0.1 eV per atom above the lowest, with another gap and another ranking of the magnetic orders.", "r²SCAN puts the filled 5f levels of plutonium too high and the empty ones too low, so the real gap may be much wider than r²SCAN's.", "With spin–orbit coupling a gap in r²SCAN+rVV10 is usually too narrow, so it needn't be nearer the real one than the gap without.", "r²SCAN+rVV10 can choose the wrong magnetic order, or give one to a crystal that really has none."], "caution": "Some of these results are doubtful; see the notes after them.", "structure": {"cell": {"a": 8.183, "c": 23.955}, "sites": [["Cs", "3a", 0, 0, 0], ["Cs", "9e", 0.5, 0, 0], ["Sc", "3b", 0, 0, 0.5], ["Pu", "9d", 0.5, 0, 0.5], ["S", "6c", 0, 0, 0.229], ["S", "18h", 0.1587, 0.8413, 0.5598]], "relaxed_in": "r²SCAN+rVV10", "starting_structure": "a calculated one from the Alexandria database"}, "values": {"electron_mass_mₑ": 9.4, "electron_masses_by_direction_mₑ": {"in the ab plane": 6.8, "along c": 43}, "electron_density_of_states_mass_mₑ": 13, "effective_density_of_conduction_states_at_300_K_per_cm3": 1.1e+21, "distance_to_the_next_conduction_band_of_its_spin_eV": 0.0, "distance_to_the_conduction_bottom_of_the_other_spin_eV": 0.28, "hole_mass_mₑ": 42, "hole_masses_by_direction_mₑ": {"in the ab plane": 36, "along c": "over 50"}, "hole_density_of_states_mass_mₑ": 12, "effective_density_of_valence_states_at_300_K_per_cm3": 1.1e+21, "distance_to_the_next_valence_band_of_its_spin_eV": 0.0, "distance_to_the_valence_top_of_the_other_spin_eV": 1.8}, "ground_state": {"method": "r²SCAN+rVV10", "program": "dft", "energy_above_hull_meV_per_atom": 9, "magnetic_order": "ferromagnetic", "kind_of_order_is_decided_in_this_method": false}, "notes_on_the_results": {"notes": ["Holes: 36.0 mₑ in the ab plane and 64 along c, with a harmonic mean of 42.2. Their density-of-states mass, that of one band with both spins which would hold as many carriers as all their valleys do, is 12.1 mₑ. Two bands of one spin meet at the edge, to within 5 meV. The other spin's edge lies about 1.80 eV lower.", "The gap of these bands, 0.68 eV, is well under HSE06's, 2.01, so their edges may be other states than the real ones, or have other shapes.", "The remaining notes are on the crystal's structure and ground state.", "The ground state's moments on plutonium are the spins alone, without the orbital moments that spin–orbit coupling brings. The real moments on plutonium, and their order, may be quite different, or they may vanish.", "The magnetic order is undecided, since the lowest states are too close to rank with confidence."], "on_the_method": {"known_error": "We have no test on magnets or on bands as narrow as its electrons' and holes', whose masses depend strongly on the functional, and whose real carriers often hop as small polarons."}}, "run_times": {"this_property": ["r²SCAN+rVV10 single point with band energies, 6 runs (16 atoms, 98 k-points, spin-polarised): from 29 s (bands at 20 k-points) to 5.3 min (bands at 320 k-points) on 16 vCPUs, summing to 13 min.", "BoltzTraP2, band interpolation and Boltzmann transport (16 atoms, 18 bands, 344 irreducible k-points): 13 s on 4 vCPUs (Intel Xeon).", "Together these used 3.4 vCPU-hours."]}}